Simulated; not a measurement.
{"formula": "Sr2Zn2As3", "space_group": "C2/m", "property": "electric field gradients and quadrupole couplings", "method": {"name": "r²SCAN", "program": "dft", "known_error": "In our tests on 74 crystals, 83 quadrupole couplings of various elements lay typically 10% from the measured ones, and within 25% four times in five, though small ones can be far off."}, "notes": ["The gradients are for atoms at rest. Vzz is the tensor's principal value of largest size. A coupling is the size of eQVzz/h, for the isotope's tabulated quadrupole moment Q (Stone, IAEA, INDC(NDS)-0833, 2021). A site's number counts its element's sites in the structure's order."], "caution": "The crystal's structure or ground state is in some doubt; see the notes after the results.", "structure": {"cell": {"a": 16.283, "b": 4.279, "c": 11.97, "beta": 126.32}, "sites": [["Sr", "4i", 0.1069, 0, 0.4505], ["Sr", "4i", 0.2336, 0, 0.8368], ["Zn", "4i", 0.088, 0, 0.1494], ["Zn", "4i", 0.4619, 0, 0.1868], ["As", "4i", 0.109, 0, 0.9564], ["As", "4i", 0.3498, 0, 0.7058], ["As", "4i", 0.4252, 0, 0.3751]], "relaxed_in": "r²SCAN", "starting_structure": "a measured one from the Crystallography Open Database"}, "values": {"sites": {"Sr1": {"Vzz_1e21_V_per_m2": 1.96, "asymmetry": 0.55, "isotope": "87Sr", "quadrupole_coupling_size_MHz": 14.5, "highest_NQR_line_MHz": 2.35}, "Sr2": {"Vzz_1e21_V_per_m2": 2.06, "asymmetry": 0.76, "isotope": "87Sr", "quadrupole_coupling_size_MHz": 15.2, "highest_NQR_line_MHz": 2.41}, "Zn1": {"Vzz_1e21_V_per_m2": 2.85, "asymmetry": 0.44, "isotope": "67Zn", "quadrupole_coupling_size_MHz": 8.42, "highest_NQR_line_MHz": 2.44}, "Zn2": {"Vzz_1e21_V_per_m2": 2.07, "asymmetry": 0.62, "isotope": "67Zn", "quadrupole_coupling_size_MHz": 6.11, "highest_NQR_line_MHz": 1.72}, "As1": {"Vzz_1e21_V_per_m2": -4.43, "asymmetry": 0.34, "Vzz_axis": "towards a neighbouring Zn", "isotope": "75As", "quadrupole_coupling_size_MHz": 33.3, "highest_NQR_line_MHz": 17.0}, "As2": {"Vzz_1e21_V_per_m2": -6.66, "asymmetry": 0.7, "Vzz_axis": "along c", "isotope": "75As", "quadrupole_coupling_size_MHz": 50.1, "highest_NQR_line_MHz": 27.0}, "As3": {"Vzz_1e21_V_per_m2": 29.4, "asymmetry": 0.58, "Vzz_axis": "towards a neighbouring As", "isotope": "75As", "quadrupole_coupling_size_MHz": 221, "highest_NQR_line_MHz": 117}}}, "ground_state": {"method": "r²SCAN", "program": "dft", "energy_above_hull_meV_per_atom": 0, "magnetic_order": "none"}, "notes_on_the_results": {"notes": ["By Löwdin's projections, As1's p orbital along the axis of Vzz holds 1.52 electrons, and the two across it 1.45 each on average; As2's p orbital along the axis of Vzz holds 1.49 electrons, and the two across it 1.44 each on average; As3's p orbital along the axis of Vzz holds 0.98 electrons, and the two across it 1.46 each on average. These counts move charge from anions to cations, so they compare only between sites with like neighbours, and to about 0.03 electron. They can explain a change of tens of percent in a gradient, but no smaller one.", "The remaining notes are on the crystal's structure and ground state.", "In r²SCAN, a gap as narrow as this crystal's is often half the real one, or less."]}, "run_times": {"this_property": ["r²SCAN single point with electric field gradients (14 atoms, 120 k-points): 29 s on 4 vCPUs (Intel Xeon).", "r²SCAN single point (14 atoms, 120 k-points): 41 s on 4 vCPUs (Intel Xeon).", "Together these used 4.7 vCPU-minutes."]}}